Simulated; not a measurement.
{"film": "amorphous InGaZnO₄ (cooled at 270 K/ps)", "defect": "two H in an oxygen vacancy", "method": "Plane-wave PAW DFT in VASP 6.6.1, with the potentials In_d, Ga_d_GW, Zn, O and H, at 450 eV, in a periodic amorphous cell of about 72 metal atoms, made self-consistent at the one k-point (¼, ¼, ¼). Each run begins with a rough one in PBEsol, which in a charged cell gives a BRMIX warning, as it starts from neutral atoms. Every run is a single point at a structure that r²SCAN relaxed in our DFT code, in a cell that a learned potential had quenched. A defect's structure is a minimum from a search about one site. It needn't be the lowest there, nor its charge the stable one. The cell has one defect for about 100 O, and a uniform background cancels any charge. Its O are matched to the perfect film's by the least movement, which also names any vacant site, and a distance from the defect is from the nearest of that site and its H. r²SCAN and LAK are meta-GGAs, and HSE06 is a screened hybrid. A quadrupole coupling, as NMR sees it, is C_Q = eQV_zz/h, where V_zz is the largest principal value in size of the electric field gradient at the nucleus, with the atoms at rest and no spin. η is that tensor's asymmetry, from 0 to 1, and near 1 the sign of C_Q means little. Q is 2.85783 for ²H, −25.58 for ¹⁷O, 772 for ¹¹⁵In, 107 for ⁷¹Ga and 122 for ⁶⁷Zn, in mb (Pyykkö, Mol. Phys. 116, 1328, 2018), the last good to 8%. The cores are frozen, so their polarisation is left out. The atoms described are any H, any hydroxyl's O, the nearest metal to any H on metal and, where electrons are trapped, the nearby metal or pair of metals whose spheres gain most s electrons in r²SCAN. Beside an H, those must also match the metals that hold the electrons in our DFT code. If that leaves no O or no metal, the most changed one is added, which is that within 4 Å whose 1s level the defect moves most, up or down. In, Ga and Zn count as bonded to O within 2.65, 2.35 and 2.5 Å, and to H within 2.45, 2.2 and 2.25, and H to O within 1.3.", "film's_making": "The film is modelled by 8 cubic, periodic and stoichiometric cells of 168 atoms, with no surface and no hydrogen of their own. A learned potential cooled each from a melt, at 270 K/ps from 1,900 to 700 K, at no pressure. r²SCAN relaxed the cells to zero pressure, though a cube keeps a shear stress of about 1 GPa, and aged them: it put a vacancy (neutral, and +2) or a proton at each O, or a hydride beside each metal atom, relaxed, undid that and relaxed again, and kept any form that was over 0.04 eV lower with no O–O or metal–metal bond. A wider search can still find lower ones. A sputtered or ALD film isn't made so, and its structure may differ.", "known_errors": "Against PySCF's r²SCAN with all electrons in 11 small molecules, the gradients at In, Ga and Zn were on average 10 to 12% too small with the usual potentials, and 2 to 4% with semicore ones, which free the next s and p shells. With either they were about 4% too small at O, and 3% too large at H. In four cells of amorphous InGaZnO₄, semicore potentials raised In's by 10%, Ga's by 9% and Zn's by 4%. No value here is corrected for that. In five defects' cells with the usual potentials, a cutoff of 600 eV or four k-points moved an element's in r²SCAN by under 1% on average. No larger cell was tried, and no second code has repeated a film.", "lab_check": "Against seven measured couplings of Zn, Ga and O in crystalline oxides and hydroxides, r²SCAN's median miss was 20%, which misses our bar of 15%, LAK's 20% and HSE06's 18%. r²SCAN's were 20 to 26% too small at three Ga, 43% at the one Zn, and up to 17% too large at three O. With semicore potentials, which we tried afterwards, its median miss was 18%. We found none at In or H, or in a film.", "series": "Quadrupole couplings: pairs of H in oxygen vacancies in amorphous InGaZnO₄ (cooled at 270 K/ps)", "cell": {"name": "cell 1, site 118", "atoms_with_no_defect": "In24 Ga24 Zn24 O96", "side_Å": 13.06, "film's_density_g/cm³": 5.75}, "charge": "0", "hydrogen_is": "two H on metals", "metals_about_the_vacant_site_in_the_perfect_film": "In2GaZn", "atoms_within_4_Å_of_the_defect_or_described_below,_by_their_numbers_in_this_cell,_xyz_in_Å": "the vacant site: 0.09 -0.05 0.12; H 167: 0.00 0.00 0.00; H 168: -0.09 -0.13 5.17; Ga 39: -0.90 0.39 -1.31; In 23: 0.25 1.60 4.85; In 17: -0.63 1.02 1.87; In 9: -0.13 -2.28 0.69; Zn 55: 2.43 -0.13 0.08; O 129: -1.19 -1.04 2.10; O 109: 1.91 0.08 -1.76; In 11: -0.22 -2.32 -6.38; O 83: 1.99 -1.75 1.05; O 121: -0.93 2.54 0.45; O 74: -1.19 -2.59 4.70; O 138: 0.02 1.63 -5.76; O 131: -2.63 0.48 -0.71; O 85: -0.90 -0.93 -2.62; O 127: -1.49 1.93 3.54; O 76: 2.32 1.53 5.75; O 110: 1.15 1.32 2.84; O 144: 0.75 -2.69 -1.24; Ga 36: 1.78 0.78 -5.65; O 107: 0.84 -0.71 -4.97; O 119: -1.95 -1.41 -5.67; O 159: -0.72 1.65 -2.66; Ga 29: -2.26 -1.81 3.43; O 125: -1.98 -2.74 -0.28; O 134: 3.08 1.58 0.67; O 124: 1.76 -2.83 6.44; In 18: -1.08 0.22 -4.53; In 10: 1.20 -1.54 -3.01; O 152: 3.21 -1.41 4.27; Ga 37: 2.25 1.80 -2.35; O 123: 0.10 3.69 5.13; In 13: -3.07 2.35 0.19; O 87: 1.30 3.25 -1.70; O 112: -3.74 -0.75 3.93; Zn 71: 2.56 -3.00 -0.57", "nuclei": [{"nucleus": "²H of atom 167", "is": "an H on metal", "neighbours_(and_how_many_O_each_metal_has)": "Ga at 1.64 Å (3 O), In at 2.22 Å (4 O), In at 2.38 Å (5 O); nearest O at 2.60 and 2.63 Å", "C_Q_MHz": {"r²SCAN": 0.056, "LAK": 0.058, "HSE06": 0.058}, "η": {"r²SCAN": 0.21, "LAK": 0.23, "HSE06": 0.21}}, {"nucleus": "²H of atom 168", "is": "an H on metal", "neighbours_(and_how_many_O_each_metal_has)": "In at 1.79 Å (5 O); nearest O at 2.74 and 2.76 Å", "C_Q_MHz": {"r²SCAN": 0.053, "LAK": 0.055, "HSE06": 0.054}, "η": {"r²SCAN": 0.1, "LAK": 0.1, "HSE06": 0.1}}, {"nucleus": "¹⁷O of atom 129", "is": "the most changed O within 4 Å", "neighbours_(and_how_many_O_each_metal_has)": "Ga at 1.87 Å (4 O), In at 2.15 Å (4 O), In at 2.15 Å (5 O)", "from_the_defect_Å": 2.56, "in_the_perfect_film": "Ga at 1.82 Å (4 O), In at 2.15 Å (5 O), In at 2.18 Å (6 O)", "moved_from_there_Å": 0.15, "in_the_perfect_film_in_r²SCAN": {"C_Q_MHz": 5.88, "η": 0.28}, "C_Q_MHz": {"r²SCAN": 6.8, "LAK": 6.33, "HSE06": 7.07}, "η": {"r²SCAN": 0.19, "LAK": 0.19, "HSE06": 0.19}}, {"nucleus": "⁷¹Ga of atom 39", "is": "the nearest metal to an H on metal", "neighbours": "O at 1.83, 1.85 and 1.86 Å; H at 1.64 Å; nearest metal Zn at 2.83 Å", "from_the_defect_Å": 1.64, "in_the_perfect_film": "O at 1.83, 1.83, 1.86 and 1.86 Å; nearest metal Zn at 2.89 Å", "moved_from_there_Å": 0.06, "in_the_perfect_film_in_r²SCAN": {"C_Q_MHz": 15.8, "η": 0.56}, "C_Q_MHz": {"r²SCAN": 14.5, "LAK": 14.6, "HSE06": 14.8}, "η": {"r²SCAN": 0.64, "LAK": 0.65, "HSE06": 0.66}}, {"nucleus": "¹¹⁵In of atom 23", "is": "the nearest metal to an H on metal", "neighbours": "O at 2.12, 2.21, 2.22, 2.25 and 2.46 Å; H at 1.79 Å; nearest metal Ga at 3.09 Å", "from_the_defect_Å": 1.79, "in_the_perfect_film": "O at 2.05, 2.11, 2.11, 2.15 and 2.24 Å; nearest metal Ga at 3.01 Å", "moved_from_there_Å": 0.82, "in_the_perfect_film_in_r²SCAN": {"C_Q_MHz": 355, "η": 0.23}, "C_Q_MHz": {"r²SCAN": -347, "LAK": -344, "HSE06": -364}, "η": {"r²SCAN": 0.4, "LAK": 0.4, "HSE06": 0.4}}], "other_atoms_within_4_Å": {"columns": "the atom (and its neighbours), its distance from the defect in Å, C_Q in MHz in the perfect film in r²SCAN, the same here in r²SCAN, LAK and HSE06, and η here in r²SCAN", "rows": ["In 17 (4 O and 1 H, was 5 O) 2.17 -144 -81 -81 -86 0.68", "In 9 (5 O and 1 H, was 6 O) 2.31 157 224 222 237 0.23", "Zn 55 (3 O, was 4 O) 2.34 19.3 47.1 48.1 47.8 0.14", "O 109 (InGaZn) 2.60 5.24 4.97 4.63 5.15 0.31", "In 11 (6 O) 2.67 -297 -375 -373 -398 0.64", "O 83 (InZn3) 2.71 2.11 3.01 2.86 3.10 0.23", "O 121 (In3) 2.74 4.05 -3.89 -3.61 -4.11 0.88", "O 74 (InGa2) 2.74 4.80 4.47 4.10 4.73 0.48", "O 138 (In3Ga, was In2Ga) 2.76 2.71 2.65 2.40 2.85 0.74", "O 131 (InGaZn) 2.76 -2.39 -2.56 -2.40 -2.68 0.86", "O 85 (In3Ga) 2.92 1.80 1.87 1.75 1.93 0.81", "O 127 (In2Ga) 2.98 -4.64 5.12 4.74 5.35 0.74", "O 76 (In3Ga) 2.98 1.88 -1.83 -1.74 -1.93 0.87", "O 110 (In2Ga) 3.01 3.78 4.72 4.28 5.03 0.75", "O 144 (In3Zn) 3.04 3.72 3.54 3.26 3.71 0.36", "Ga 36 (5 O) 3.06 12.6 11.6 11.5 11.8 0.95", "O 107 (In3Ga) 3.13 1.94 1.97 1.91 2.02 0.61", "O 119 (In3) 3.17 4.59 4.65 4.24 4.95 0.86", "O 159 (InGa2) 3.21 4.63 4.51 4.32 4.69 0.66", "Ga 29 (4 O) 3.25 18.4 16.4 16.4 16.9 0.46", "O 125 (In2GaZn) 3.39 -0.90 0.76 0.64 0.82 0.71", "O 134 (Ga2Zn) 3.44 5.44 5.43 5.14 5.56 0.22", "O 124 (InGaZn) 3.52 -5.73 -5.43 -5.05 -5.70 0.89", "In 18 (6 O) 3.53 -190 -222 -220 -234 0.60", "In 10 (6 O) 3.59 -73 93 91 96 0.73", "O 152 (InGaZn) 3.65 4.25 3.90 3.57 4.09 0.39", "Ga 37 (4 O) 3.72 12.8 11.7 11.8 12.2 0.79", "O 123 (In3) 3.82 4.12 -3.99 -3.71 -4.21 0.92", "In 13 (5 O) 3.87 -209 -242 -239 -257 0.66", "O 87 (Ga2Zn) 3.89 5.79 5.69 5.27 5.91 0.40", "O 112 (InGa2) 3.91 6.02 6.28 5.82 6.53 0.31", "Zn 71 (4 O) 3.91 21.4 27.4 27.9 27.9 0.40"]}, "run_times": ["r²SCAN ground state, with core levels and field gradients, in VASP, 2 runs (168 to 169 atoms): 512 to 793 s each on 16 vCPUs (AMD EPYC, Intel Xeon).", "LAK ground state, with core levels and field gradients, in VASP (169 atoms): 737 s on 16 vCPUs (AMD EPYC).", "HSE06 ground state, with core levels and field gradients, in VASP (169 atoms): 2,814 s on 16 vCPUs (Intel Xeon)."]}